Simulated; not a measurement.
{"formula": "Sc3TiO6", "space_group": "P-1", "property": "core-level shift in X-ray photoemission", "of": {"line": "Sc 2p", "reference": "scandium, in space group 194"}, "method": {"name": "r²SCAN without a U or spin–orbit coupling, with a core electron lifted to the lowest empty level on one atom in a supercell of 40 atoms, and the valence electrons relaxed (ΔSCF). Our own script subtracts the reference crystal's result", "program": "VASP 6.6.1, with our DFT code and pydefect 0.10.1 for a charged supercell's images", "known_error": "Our only tests on magnets were ten lines of Fe, Co, Ni, NiO, Co₃Sn₂S₂, CuBi₂O₄ and VN (to which r²SCAN gives moments), of which divalent Cu's lay 1.9 eV below the measured one with the electron lifted as here, and the others from 0.7 below to 0.4 above, while in ionic oxides without moments most lines were about 1 eV too high."}, "notes": ["Counted from the valence band's top, as the known error's measurements of such crystals are too, a shift tells as much of that top as of the atom's charge. Counted from the Fermi level, as most spectra are, the line would lie higher by up to that top's real distance from the conduction band. The top is r²SCAN's, whose error differs between kinds of state, so a small shift between two crystals with unlike tops may be the functional's.", "The sites of Sc are numbered as the structure lists them, and a value without a site is the mean over its atoms.", "A positive shift is a higher binding energy than the reference's. The initial-state part is from the level's depth in the ground state, and the screening part is positive where the hole is screened less well than in the reference. Satellites, vibrations and surfaces are left out.", "The reference was calculated at its measured structure.", "The remaining notes are on the crystal's structure and ground state.", "The crystal's structure is within 0.1 Å of space group R-3.", "r²SCAN+U can choose the wrong magnetic order, or give one to a crystal that really has none.", "A U can give moments to a compound with one d electron that really has none, as it does the metal SrVO₃, and VO₂, whose ions really pair.", "With a U, an order of the d orbitals can distort a crystal far more than it really does."], "caution": "The crystal's structure or ground state is in some doubt; see the notes after the results.", "structure": {"cell": {"a": 6.137, "b": 6.177, "c": 6.183, "alpha": 92.14, "beta": 92.21, "gamma": 91.6}, "sites": [["Sc", "2i", 0.0604, 0.5714, 0.7546], ["Sc", "2i", 0.2471, 0.9408, 0.4324], ["Sc", "2i", 0.4313, 0.2492, 0.9384], ["Ti", "1a", 0, 0, 0], ["Ti", "1h", 0.5, 0.5, 0.5], ["O", "2i", 0.0347, 0.9004, 0.684], ["O", "2i", 0.0985, 0.3133, 0.9634], ["O", "2i", 0.1914, 0.5869, 0.4256], ["O", "2i", 0.3105, 0.9667, 0.0961], ["O", "2i", 0.4081, 0.5748, 0.8143], ["O", "2i", 0.4253, 0.1859, 0.5923]], "relaxed_in": "r²SCAN+U (U = 1.4 eV on Ti)", "starting_structure": "a calculated one from the Alexandria database"}, "values": {"binding_energy_from_the_valence_band_top_eV": 400.01, "binding_energy_shift_eV": 1.71, "initial_state_part_eV": 1.24, "screening_part_eV": 0.47, "binding_energy_from_the_valence_band_top_by_site_eV": {"Sc1": 400.01, "Sc2": 400.01, "Sc3": 400.0}, "binding_energy_shift_by_site_eV": {"Sc1": 1.71, "Sc2": 1.71, "Sc3": 1.7}, "initial_state_part_by_site_eV": {"Sc1": 1.25, "Sc2": 1.25, "Sc3": 1.21}, "screening_part_by_site_eV": {"Sc1": 0.45, "Sc2": 0.46, "Sc3": 0.49}, "counted_from": "the valence band's top", "reference_counted_from": "the Fermi level"}, "ground_state": {"method": "r²SCAN+U", "program": "our DFT code", "energy_above_hull_meV_per_atom": 4, "magnetic_order": "ferromagnetic", "kind_of_order_is_decided_in_this_method": false}, "notes_on_the_results": {"notes": ["The spins were started in the crystal's ferromagnetic order, but without its U. The reference, scandium, is calculated with no moments allowed, so any shift includes what the moments themselves do. The hole changes its atom's valence moment from 0.0 to 0.9 μB at Sc1, from 0.0 to 0.9 μB at Sc2 and from 0.0 to 0.9 μB at Sc3. A real line then has satellites, and this is the energy of its best screened part.", "In r²SCAN, whose gaps are usually too narrow, the hole at Sc1, Sc2 and Sc3 pulls an empty level down to the valence band, and electrons fall into it. That makes the energy less sure than usual. With the core electron taken out, the supercell's charge then spreads through that band, and a point charge's correction for its periodic images doesn't apply. So the energy is a neutral supercell's, in which the core electron stays, and which has no such correction. That stands for photoemission with the lowered level filled, since taking an electron from the valence band's top, far from the hole, costs nothing on this scale. If a real hole pulls such a level down too, its line has satellites, and this is the energy of its best screened part.", "The level's depth is from the crystal's own cell, and the screening part from two runs of the supercell with the same settings, with the hole and without. There the hole's atom is a species of its own, and the others may have softer PAW files. The neutral supercell was run beside a charged one, and is taken since its energy is lower than that one's with the correction. Its valence band's top is placed by a further run of the crystal's own cell, with the other atoms' PAW files.", "The remaining notes are on the crystal's structure and ground state.", "The crystal's relaxation began in space group R-3 with 20 atoms in the primitive cell, and didn't keep that symmetry.", "The magnetic order is undecided, since the lowest states are too close to rank with confidence.", "The gap depends on the order: in r²SCAN+U and on the same k-points, another state, with opposed spins and no net moment, has a gap that is 0.16 eV wider."]}, "run_times": {"this_property": ["Our DFT code, PBEsol+U DFPT permittivity and Born charges with their ground state (20 atoms, 128 k-points, further k-points of its own for the field's response, spin-polarised): 7.1 min on 16 vCPUs (AMD EPYC).", "pydefect, image-charge correction: 2 s on 4 vCPUs (Intel Xeon).", "Its runs, timed or not, include those on its reference."]}}